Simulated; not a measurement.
{"material": "amorphous HfSiO₄", "defect": "P in place of Si", "method": "These results are calculated by density functional theory, in the hybrid HSE06 unless a key names another functional. The film is modelled by 6 periodic cells, with no surface, which were chosen from 8 for a low energy, a wide gap and few dangling bonds. First the learned potential PET-MAD-S 1.6 quenched them from the melt at about 70 K/ps, with springs to keep hot anions from pairing. r²SCAN then aged each by keeping whichever of over 100 local disturbances lowered it, and r²SCAN+rVV10 relaxed it to zero stress. Plain r²SCAN then relaxed its atoms once more. Each site is a random Si atom of a cell. The film only relaxes about the defect, and isn't melted or annealed with it, so an impurity that was there during growth may be bonded otherwise. Our plane-wave PAW DFT code relaxed each charge at fixed volume and spin, first in r²SCAN (500 eV) from distorted starts and from the neighbouring charges' structures, and then in HSE06 (450 eV) from the best of those, at Γ. Spin–orbit coupling and zero-point motion are left out. Charged cells have Kumagai and Oba's correction, and vertical levels that of Gake et al., both in our own code, with the film's dielectric constants from perturbation theory in r²SCAN, at Γ in one to three of its cells.", "known_error": "In our tests, mostly on vacancies, H and main-group guests in oxides and nitrides, a site's thermodynamic level in HSE06 moved by 0.05 eV in VASP at the same structures (root mean square), by 0.2 in a cell four times as large, and by 0.2 with 60% more starts, which moved a mean of six sites by 0.1. Most hardly moved, and a few by 1 eV or more. Those starts moved HSE06's vertical levels by 0.4 eV, and formation energies in both HSE06 and r²SCAN by 0.2, apart from two sites in Si₃N₄. Where we compared them, HSE06's gaps of such cells lay from about 1.5 eV under measured ones (SiO₂ and AlN) to about 1 over (Nb₂O₅), so whether a level near an edge is in a real film's gap isn't settled.", "check_against_measurements": "In HSE06, eleven vertical levels in amorphous oxides were 0.9 eV from measured absorption, photoemission and detrapping energies (root mean square), which misses our bar of 0.6, though an absorption also has the attraction that these leave out. The error in a change was 1.2 eV, against 2.1 for predicting none. HSE06's thermodynamic levels in two silicate glasses failed against redox potentials in melts: under 80% of pairs were in order, and changes were worse than predicting none. A melt compensates each charge and these cells don't, and the errors follow the defect's charge, by about 1 eV for each unit.", "definitions": "A level is the Fermi level at which two relaxed charges are equal in energy, whatever barrier lies between them. A vertical level keeps the atoms of its first charge, and has no attraction between electron and hole. Each method's edges are its own highest filled and lowest empty levels of the same cell with nothing added. They can be tail states, and they and the film's own traps can lie on the miscoordinated atoms that a fast quench leaves. U is the level at which a charge gains an electron less that at which it loses one. It is given only at sites where every carrier is on or beside the defect, and the spin on the P changes in both steps with no bond between anions made or broken, so its mean needn't be the difference of the mean levels. A carrier counts as spread if under about half of it lies in a sphere of 15 atoms' volume. So small a cell can't hold a shallow, hydrogen-like state. A state with no unpaired electron is spin-restricted. Each method has its own state of each charge, which is the lowest that it found, except that one with a spread carrier has to be 0.7 eV lower to count, and one with a carrier trapped elsewhere 0.5 eV. Charges that weren't tried can be lower, as the film itself can trap further carriers. A bond is any contact within 0.45 Å of the covalent radii's sum that no third atom bridges at over 80°. Formation energies have the Fermi level at the method's own valence edge, and exchange atoms with black P and Si. They leave out what the glass itself gained, where undoing the defect shows a gain. If the P held all the change, its formal valence would be the charge plus 4. An atom's spin or share is that in its Voronoi cell.", "charges_tried": ["+1", "0", "−1"], "site": "5 of 6", "place_angstrom": [3.04, 4.97, 9.63], "bonds_of_the_Si_that_was_there_in_r2scan": "O at 1.59, O at 1.61, O at 1.61, O at 1.67 Å", "the_host_cells_atoms_by_number_of_bonds_in_r2scan": {"Hf": {"5": 5, "6": 9, "7": 4}, "O": {"2": 40, "3": 29, "4": 3}, "Si": {"4": 18}}, "structure_before_relaxing_made_from_the_r2scan_host": {"lattice_angstrom": [[11.917, 0.089, -0.048], [0.1, 10.959, -0.023], [-0.044, -0.022, 11.707]], "positions_angstrom": {"Hf1": [8.77, 1.28, 11.3], "Hf2": [3.52, 7.93, 1.06], "Hf3": [5.63, 10.28, 0.23], "Hf4": [7.26, 10.35, 9.0], "Hf5": [11.68, 1.98, 4.82], "Hf6": [3.83, 9.63, 4.35], "Hf7": [6.43, 8.06, 6.2], "Hf8": [4.87, 8.41, 9.19], "Hf9": [7.52, 6.52, 8.94], "Hf10": [10.15, 3.34, 2.2], "Hf11": [7.11, 8.44, 2.9], "Hf12": [7.24, 3.29, 9.19], "Hf13": [11.33, 5.19, 5.19], "Hf14": [0.29, 3.2, 10.49], "Hf15": [1.76, 10.79, 9.39], "Hf16": [8.92, 8.49, 11.28], "Hf17": [0.06, 0.48, 0.44], "Hf18": [10.35, 4.05, 7.98], "O19": [3.36, 3.97, 8.41], "O20": [3.06, 6.53, 9.05], "O21": [10.43, 0.71, 10.25], "O22": [10.52, 1.32, 3.08], "O23": [12.01, 10.23, 8.63], "O24": [5.75, 6.94, 8.07], "O25": [9.33, 9.65, 9.22], "O26": [10.73, 4.71, 10.14], "O27": [1.11, 6.04, 4.98], "O28": [8.04, 8.33, 4.79], "O29": [8.25, 10.84, 2.82], "O30": [1.53, 7.56, 7.08], "O31": [10.36, 8.79, 5.96], "O32": [9.82, 6.41, 4.9], "O33": [5.85, 2.89, 10.71], "O34": [8.52, 4.91, 8.46], "O35": [10.9, 3.3, 6.06], "O36": [6.68, 6.6, 2.67], "O37": [0.69, 7.6, 9.62], "O38": [2.1, 0.93, 7.92], "O39": [6.04, 6.36, 5.38], "O40": [10.88, 8.17, 11.49], "O41": [10.05, 0.55, 7.5], "O42": [5.52, 9.01, 1.8], "O43": [1.62, 1.9, 5.44], "O44": [7.21, 8.32, 9.88], "O45": [6.12, 0.85, 1.35], "O46": [4.07, 4.96, 10.86], "O47": [11.17, 2.48, 0.46], "O48": [8.79, 6.39, 10.75], "O49": [5.72, 9.12, 4.58], "O50": [7.51, 0.25, 7.24], "O51": [1.34, 0.48, 1.91], "O52": [11.59, 3.72, 3.56], "O53": [8.39, 8.41, 1.4], "O54": [8.7, 1.75, 5.4], "O55": [8.72, 2.66, 7.79], "O56": [5.89, 9.38, 7.68], "O57": [8.45, 2.06, 1.49], "O58": [3.17, 10.62, 5.87], "O59": [5.26, 4.59, 3.55], "O60": [1.71, 7.49, 0.34], "O61": [3.64, 10.64, 0.53], "O62": [10.53, 9.63, 3.43], "O63": [11.61, 11.06, 5.31], "O64": [3.98, 2.03, 6.62], "O65": [7.8, 10.4, 11.31], "O66": [11.17, 5.58, 7.12], "O67": [5.84, 3.29, 7.88], "O68": [8.3, 7.44, 7.07], "O69": [1.64, 4.57, 10.28], "O70": [4.63, 8.21, 11.17], "O71": [11.74, 2.81, 8.69], "O72": [3.7, 0.37, 3.22], "O73": [0.91, 9.76, 11.18], "O74": [3.19, 7.84, 5.03], "O75": [5.96, 4.7, 0.99], "O76": [5.39, 10.35, 9.91], "O77": [4.39, 4.5, 6.05], "O78": [10.21, 10.81, 1.0], "O79": [7.63, 1.3, 9.68], "O80": [8.87, 3.71, 3.67], "O81": [2.84, 9.01, 8.9], "O82": [6.82, 2.05, 3.62], "O83": [2.78, 9.19, 2.49], "O84": [6.51, 5.19, 10.09], "O85": [8.66, 3.46, 10.85], "O86": [9.91, 4.9, 1.0], "O87": [6.94, 3.88, 5.46], "O88": [0.75, 8.63, 4.77], "O89": [1.23, 1.33, 10.74], "O90": [4.13, 6.35, 1.94], "Si91": [8.7, 1.27, 6.96], "Si92": [7.29, 1.24, 2.34], "Si93": [7.84, 2.89, 4.58], "Si94": [0.51, 8.15, 11.15], "Si95": [2.66, 1.13, 6.41], "Si96": [5.55, 4.38, 11.16], "Si97": [5.65, 4.84, 5.11], "Si98": [10.5, 10.73, 8.84], "Si99": [9.23, 7.66, 5.71], "Si100": [9.9, 10.86, 2.62], "Si101": [9.46, 4.92, 11.15], "Si102": [11.31, 9.56, 4.89], "Si103": [1.93, 7.63, 8.61], "Si104": [4.38, 3.44, 7.26], "Si105": [5.5, 5.56, 2.29], "Si106": [2.92, 10.8, 1.99], "Si107": [1.69, 7.47, 5.45], "P108": [3.04, 4.97, 9.63]}}, "gap_in_hse06_ev": 5.92, "gap_in_r2scan_ev": 4.71, "levels": [{"charges": "+1/0", "above_valence_edge_in_hse06_ev": 5.21, "below_conduction_edge_in_hse06_ev": 0.71, "above_valence_edge_in_r2scan_ev": 4.24}, {"charges": "0/−1", "above_valence_edge_in_hse06_ev": 2.96, "below_conduction_edge_in_hse06_ev": 2.96, "above_valence_edge_in_r2scan_ev": 2.16}, {"charges": "+1/−1", "above_valence_edge_in_hse06_ev": 4.09, "below_conduction_edge_in_hse06_ev": 1.83, "above_valence_edge_in_r2scan_ev": 3.2}], "vertical_levels": [{"from_charge": "0", "to_charge": "+1", "above_valence_edge_in_hse06_ev": 0.98, "below_conduction_edge_in_hse06_ev": 4.94}, {"from_charge": "0", "to_charge": "−1", "above_valence_edge_in_hse06_ev": 5.29, "below_conduction_edge_in_hse06_ev": 0.63}, {"from_charge": "−1", "to_charge": "0", "above_valence_edge_in_hse06_ev": 0.97, "below_conduction_edge_in_hse06_ev": 4.95}], "u_by_charge_in_hse06_ev": {"0": -2.25}, "states_in_hse06": [{"charge": "+1", "unpaired_electrons": 0, "lowest_of_the_charges_tried_at_fermi_levels": "below 4.09 eV", "formation_energy_in_r2scan_ev": 0.21, "correction_included_in_hse06_ev": 0.21, "bonds_of_the_added_P": "O at 1.50, O at 1.52, O at 1.52, O at 1.55 Å", "unpaired_electrons_tried_in_either_method": [0], "starts": {"HSE06": 1, "r²SCAN": 10}, "largest_force_ev_per_angstrom": 0.011, "relaxed_positions_of_atoms_that_moved_over_0.15_angstrom": {"O20": [2.95, 6.36, 9.01], "O46": [4.02, 4.93, 10.7], "O75": [5.77, 4.67, 0.97]}}, {"charge": "0", "unpaired_electrons": 1, "carriers": "on or beside the defect", "formation_energy_in_r2scan_ev": 4.45, "bonds_of_the_added_P": "O at 1.55, O at 1.56, O at 1.56, O at 2.10 Å", "atoms_with_most_spin": [{"atom": "P108", "spin": 0.52}, {"atom": "O20", "spin": 0.18, "from_the_added_atom_angstrom": 2.1, "bonds": "Si at 1.63, P at 2.10, Hf at 2.18 Å"}, {"atom": "O69", "spin": 0.13, "from_the_added_atom_angstrom": 1.6, "bonds": "P at 1.56, Hf at 1.96 Å"}], "other_minima": [{"uncorrected_energy_over_this_in_hse06_ev": 0.15, "unpaired_electrons": 1}], "unpaired_electrons_tried_in_either_method": [1], "starts": {"HSE06": 2, "r²SCAN": 17}, "largest_force_ev_per_angstrom": 0.004, "relaxed_positions_of_atoms_that_moved_over_0.15_angstrom": {"O20": [3.35, 6.83, 8.82], "O37": [0.85, 7.56, 9.61], "O46": [4.07, 5.15, 10.67], "O67": [5.83, 3.47, 7.9], "O69": [1.91, 4.12, 10.53], "O75": [5.77, 4.7, 0.95], "O81": [2.85, 9.19, 8.87], "Si103": [2.04, 7.76, 8.54]}}, {"charge": "−1", "unpaired_electrons": 0, "carriers": "on or beside the defect", "lowest_of_the_charges_tried_at_fermi_levels": "above 4.09 eV", "formation_energy_in_r2scan_ev": 6.61, "correction_included_in_hse06_ev": 0.18, "bonds_of_the_added_P": "O at 1.59, O at 1.62, O at 1.62 Å", "unpaired_electrons_tried_in_either_method": [0, 2], "starts": {"HSE06": 1, "r²SCAN": 33}, "largest_force_ev_per_angstrom": 0.026, "relaxed_positions_of_atoms_that_moved_over_0.15_angstrom": {"Hf14": [0.16, 3.15, 10.59], "Hf15": [1.68, 10.91, 9.3], "O20": [3.4, 6.94, 8.79], "O24": [5.91, 6.92, 8.03], "O26": [10.85, 4.85, 10.16], "O30": [1.49, 7.74, 7.06], "O33": [6.22, 2.81, 10.88], "O37": [0.87, 7.59, 9.61], "O38": [1.96, 1.05, 7.81], "O46": [4.15, 4.52, 10.82], "O69": [1.86, 4.06, 10.46], "O71": [11.62, 2.76, 8.78], "O79": [7.75, 1.29, 9.58], "O81": [2.82, 9.28, 8.88], "O85": [8.83, 3.48, 10.78], "Si96": [5.7, 4.28, 11.22], "Si103": [2.07, 7.78, 8.55], "P108": [3.26, 3.43, 10.02]}}]}